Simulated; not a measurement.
{"formula": "AgHgVO4", "space_group": "C2", "property": "band gap under pressure", "method": {"name": "r²SCAN, from cells of slightly less and more volume with the shape and atoms relaxed, at 0 K", "program": "dft", "known_error": "In our tests of r²SCAN on nine mostly stiff crystals without moments, the gap's dE/d ln V was on average 1.0 eV from the measured one and its dE/dP 7 meV per GPa, though a soft crystal's error per GPa can be many times that."}, "notes": ["The slopes leave out spin–orbit coupling, which can change them.", "The remaining notes are on the crystal's structure and ground state.", "A real form can lie above another if it is made at high pressure or temperature. DFT can also misrank two forms, as r²SCAN puts rutile above anatase, and hcp Co above bcc.", "r²SCAN puts Cu's and Ag's filled d levels too high, so such a compound's gap is typically 0.8 to 1.5 eV too narrow, and can close."], "caution": "Some of these results are doubtful; see the notes after them.", "structure": {"cell": {"a": 10.321, "b": 5.438, "c": 7.158, "beta": 98.43}, "sites": [["Ag", "4c", 0.1331, 0, 0.2173], ["Hg", "2a", 0, 0.5253, 0], ["Hg", "2b", 0, 0.4858, 0.5], ["V", "4c", 0.187, 0.9894, 0.7283], ["O", "4c", 0.1355, 0.1364, 0.5239], ["O", "4c", 0.117, 0.1157, 0.9029], ["O", "4c", 0.1379, 0.5419, 0.2328], ["O", "4c", 0.1434, 0.6827, 0.7146]], "relaxed_in": "r²SCAN", "starting_structure": "a measured one from the Crystallography Open Database"}, "values": {"gap_slope_with_pressure_meV_per_GPa": -15.7, "gap_slope_with_log_volume_eV": 1.02, "least_direct_gap_slope_with_log_volume_eV": -0.06, "hydrostatic_bulk_modulus_GPa": 65.3}, "ground_state": {"method": "r²SCAN", "program": "dft", "energy_above_hull_meV_per_atom": 28, "band_gap_eV": 1.67, "band_gap_with_spin_orbit_eV": 1.63, "magnetic_order": "none"}, "notes_on_the_results": {"notes": ["With 2% less and more volume (steps of 0.02 in ln V), and the shape and atoms relaxed, the pressure changes by +1.39 and −1.22 GPa, which is a bulk modulus of 65.3 GPa. Each 1% of volume changes a by 0.36%, b by 0.48% and c by 0.23%, and the angles too.", "The r²SCAN gap changes by −21 meV when squeezed and by +20 meV when stretched, so dE/d ln V is 1.02 eV and dE/dP is −15.7 meV per GPa.", "The least direct gap changes by −2 meV when squeezed and by −4 meV when stretched, so its dE/d ln V is −0.06 eV and its dE/dP is 0.9 meV per GPa. The two sides differ, so that slope is rough.", "Its elastic constants didn't settle whether the structure is mechanically stable, and these results are for it with its symmetry kept.", "A slope of under 1 eV in the volume is within the method's error, so even its sign is unsure.", "The remaining notes are on the crystal's structure and ground state.", "The crystal lies 28 meV per atom above another structure of this formula, one from our own calculations in space group P-1."]}, "run_times": {"this_property": ["r²SCAN relaxation in a fixed cell, 7 runs (14 atoms, 240 k-points): from 27 s (3 steps) to 66 s (6 steps) on 16 vCPUs (AMD EPYC), summing to 5.0 min.", "r²SCAN single point with band energies, 3 runs (14 atoms, 50 k-points, bands at 46 k-points): 24 to 27 s each on 4 vCPUs (AMD EPYC), summing to 76 s.", "Together these used 84 vCPU-minutes."]}}